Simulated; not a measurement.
{"step": "CH2CHCHC* → CHCHCHC* + H*", "face": "tetragonal MoSi₂(110)", "about": "Part of a network of reactions for the thermal atomic layer deposition of MoSi2 on itself. The slab was cut from the crystal at rev-vdW-DF2's lattice (a = 3.215, c = 7.867 Å), and is 6.8 Å thick, with its lowest 50% of atoms held and Mo and Si outermost. In rev-vdW-DF2 its surface energy is 8% above that of the lowest face that was tried, (112), at chemical potentials midway between those of the film's equilibria with its two neighbouring solids. In rev-vdW-DF2's tests of this slab with Cl, CO and an adatom, a finer k-mesh than the energies' moved an energy of adsorption by up to 0.005 eV (0.2%), a wider cell (where the site was the same) by 0.007 eV (0.3%), and more held layers by 0.04 eV (2.1%), where the percentages are of those energies' mean size. The film is taken to be this form of the crystal, though it may grow in another, or be amorphous.", "method": "Plane-wave PAW DFT in our DFT code. rev-vdW-DF2 made the structures and vibrations, from starts that learned potentials proposed, and r²SCAN+rVV10, optB88-vdW and RPBE are single points on those structures. optB88-vdW is close kin to rev-vdW-DF2, so their agreement shows little, and RPBE has no dispersion, so it binds large fragments too weakly. A star marks what is adsorbed. Each fragment is alone in its cell on a clean face, where a film that grows is crowded and rough. Energies are electronic, with no zero-point energy unless they say so. The slab is Mo28Si56, with its lowest 42 atoms held, in a cell of 1.25 nm² by 25 Å, with a dipole correction. Its k-mesh is 2×2 shifted for structures and 3×3 for energies, which are extrapolated from a Gaussian smearing of 0.2 eV. Each energy had a search for lower electronic states. rev-vdW-DF2's also tested for a magnet, and the other methods have spin only where it found one. Wavenumbers are with the slab held still, so by the reduced mass the stretch of a bond to one of its atoms is too low, by up to about half where that atom is much the lighter. Reactants and products are each at their lowest found, and apart, from runs that aren't among those timed here. Atoms count as bonded within 1.22 times the sum of their covalent radii plus 0.1 Å, and hollows of different stacking aren't told apart.", "search": "The learned potential PET-MAD began 18 scans and 40 guesses with the bonds half made, and refined the lowest, which it also tried at 24 other places. Another learned potential climbed from 32 copies of the lowest tops. DFT tried 4 of the lowest paths, and a lower one may exist. Moves between sites and conformers are taken to be faster than the step. One calculator jumped between all these structures, which is the likely cause of any warning on its trajectory's energy.", "known_errors": ["Against 15 barriers of small molecules on Ru, Rh, Ir and NiAl, derived from measurements (three are those of functionals that match molecular beams, one of them RPBE), the mean absolute error was 0.41 eV (46% of the mean size) in rev-vdW-DF2, 0.50 (55%) in r²SCAN+rVV10, 0.35 (39%) in optB88-vdW and 0.16 (18%) in RPBE. On average rev-vdW-DF2 put the 7 from the gas 0.56 eV (77%) too low, the 5 splittings on the surface 0.29 eV (31%) too low and the 3 recombinations 0.28 eV (22%) too high. In rev-vdW-DF2, 29 differences between them of over 0.2 eV (0.87 on average) were 58% off, and 86% had the right sign. So rev-vdW-DF2 missed our pass mark (0.2 eV and 25%, with differences under 50% off and 85% right in sign). RPBE met it. Trends between faces are barely tested. No measured case had a halogen, a precursor or a large ligand, or was on Mo or a silicide.", "A random 162 steps were searched again on PET-MAD alone, about three times as hard and from another seed. In rev-vdW-DF2 its top was over 0.1 eV lower (about 14% of a typical barrier) in 24, and that much higher in 11. Only 10 of the lower ones were converged saddles that lead to the products, and those were at most 0.5 eV lower.", "As a test of the program alone, VASP made r²SCAN+rVV10 single points on the same structures for 1099 steps of smaller fragments without spin. Its barriers differed from our DFT code's by a mean 0.004 eV (0.6% of their mean size), and by at most 0.03."], "outcome": "The top is a saddle that was converged on DFT's forces, with a negative curvature along its mode. DFT relaxations from its two sides gave the structures before and after it. Those could stop at 0.05 eV/Å, so either may be a shelf and no true minimum.", "top_above_the_reactants_eV": {"rev-vdW-DF2": 0.71, "r²SCAN+rVV10": 0.74, "optB88-vdW": 0.77, "RPBE": 0.86, "range": "0.15 eV, 19% of their mean size (0.06 eV without RPBE)"}, "reaction_energy_eV": {"rev-vdW-DF2": 0.14, "r²SCAN+rVV10": 0.14, "optB88-vdW": 0.18, "RPBE": 0.29, "range": "0.15 eV, 80% of their mean size (0.04 eV without RPBE)", "signs": "agree"}, "rates": {"about": "By transition-state theory, at kT/h over the highest in free energy of the top and the two sides, with no tunnelling, diffusion or count of equivalent paths. Where two fragments meet, a constant is per site, and is to be multiplied by both coverages. The adsorbate's atoms vibrate harmonically on a rigid slab, with imaginary modes and those under 50 cm⁻¹ raised to that, which understates the entropy of what is loosely bound.", "°C": [200, 300, 400], "forward": {"rev-vdW-DF2_zero_point_change_to_the_top_eV": -0.16, "rev-vdW-DF2_prefactor_over_the_top_at_300_°C_per_s": "1.0e+13", "log10_rate_constant_per_s": {"rev-vdW-DF2": [7.1, 8.2, 9.0], "r²SCAN+rVV10": [6.8, 7.9, 8.7], "optB88-vdW": [6.5, 7.7, 8.5], "RPBE": [5.6, 6.9, 7.9], "range": [1.5, 1.3, 1.1], "range_without_RPBE": [0.6, 0.5, 0.5]}}, "backward": {"rev-vdW-DF2_zero_point_change_to_the_top_eV": -0.02, "rev-vdW-DF2_prefactor_over_the_top_at_300_°C_per_s": "7.5e+12", "log10_rate_constant_per_s": {"rev-vdW-DF2": [7.0, 8.0, 8.8], "r²SCAN+rVV10": [6.6, 7.8, 8.5], "optB88-vdW": [6.7, 7.8, 8.6], "RPBE": [7.1, 8.1, 8.8], "range": [0.5, 0.3, 0.3], "range_without_RPBE": [0.4, 0.2, 0.3]}}}, "in_rev-vdW-DF2": {"apart": {"CH2CHCHC*": "C to 2 Mo and 2 Si; C to 1 Mo (×2); C to 1 Si", "CHCHCHC*": "C to 2 Mo and 2 Si; C to 1 Mo (×2); C to 1 Mo and 1 Si", "H*": "H to 1 Mo"}, "along_the_path": {"before": {"eV_against_the_top_on_the_structures_mesh": -0.72, "parting_C6–H7_Å": 1.1, "bonded": "C to 2 Mo and 2 Si; C to 1 Mo (×2); C to 1 Si"}, "top": {"eV_against_the_top_on_the_structures_mesh": 0.0, "parting_C6–H7_Å": 1.7, "bonded": "C to 2 Mo and 2 Si; C to 1 Mo; C to 1 Mo and 1 Si; H to 1 Mo"}, "after": {"eV_against_the_top_on_the_structures_mesh": -0.37, "parting_C6–H7_Å": 2.77, "bonded": "C to 2 Mo and 2 Si; C to 1 Mo; C to 1 Mo and 1 Si; H to 1 Mo"}}, "at_the_top": {"bonds_to_the_slab_Å": {"C1–Si(s)": [1.84, 1.85], "C1–Mo(s)": [2.34, 2.54], "C2–Mo(s)": [2.5], "C6–Si(s)": [1.91], "C6–Mo(s)": [2.46], "H7–Mo(s)": [1.78]}, "own_bonds_Å": {"C1–C2": 1.45, "C2–H3": 1.09, "C2–C4": 1.4, "C4–H5": 1.1, "C4–C6": 1.46, "C6–H8": 1.1}, "bader_charge_e": -2.63, "bader_charges_e": {"C1": -1.68, "C2": -0.1, "H3": 0.04, "C4": -0.04, "H5": 0.04, "C6": -0.76, "H7": -0.15, "H8": 0.04}, "work_function_eV": {"clean": 4.45, "with_it": 4.24}, "d_band_centre_of_the_bonded_atoms_when_clean_eV": -0.11, "largest_move_of_a_slab_atom_Å": 0.39, "wavenumbers_cm-1": "897i 152 190 269 320 408 456 466 554 648 755 807 857 910 945 1122 1193 1221 1367 1423 1629 3007 3024 3042", "structure_Å": "C1 0.00 0.00 0.86; C2 0.78 -0.36 2.03; H3 0.39 -1.10 2.74; C4 2.00 0.24 2.36; H5 2.47 -0.16 3.26; C6 2.80 1.27 1.69; H7 2.03 2.79 1.68; H8 3.64 1.59 2.32; Si(s) -1.14 -1.18 0.00; Si(s) 0.70 1.29 -0.25; Mo(s) -1.81 1.50 -0.08; Mo(s) 1.55 -1.49 -0.07; Si(s) 3.40 0.48 0.06; Mo(s) 2.45 2.98 -0.04"}}, "run_times": ["a search for a fragment's poses with the learned potential PET-MAD (92 atoms): 630 s on 16 vCPUs (Intel Xeon).", "a search for a step's saddles with the learned potential PET-MAD (92 atoms): 527 s on 16 vCPUs (AMD EPYC).", "rev-vdW-DF2 search for a saddle and its ends in our DFT code, with the learned potential PET-MAD choosing the steps, 2 runs (92 atoms): 449 to 898 s each on 16 vCPUs (AMD EPYC).", "rev-vdW-DF2 relaxation of a slab in our DFT code (84 atoms): 23 s on 16 vCPUs (AMD EPYC).", "rev-vdW-DF2 single point on a slab in our DFT code, with a search for lower electronic states, 3 runs (84 to 92 atoms): 23 to 474 s each on 16 vCPUs (AMD EPYC, Intel Xeon).", "r²SCAN+rVV10 single point on a slab in our DFT code, with a search for lower electronic states, 2 runs (84 to 92 atoms): 89 to 143 s each on 16 vCPUs (AMD EPYC).", "optB88-vdW single point on a slab in our DFT code, with a search for lower electronic states, 2 runs (84 to 92 atoms): 34 to 56 s each on 16 vCPUs (AMD EPYC, Intel Xeon).", "RPBE single point on a slab in our DFT code, with a search for lower electronic states, 2 runs (84 to 92 atoms): 37 to 43 s each on 16 vCPUs (AMD EPYC).", "searches for saddles and their ends with a learned potential, and not DFT (92 atoms): 22 s on one shared H100.", "rev-vdW-DF2 force constants of an adsorbate by finite differences in our DFT code, 2 runs (92 atoms): 236 to 472 s each on 16 vCPUs (AMD EPYC)."]}